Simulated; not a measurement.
{"formula": "TiCuGe", "space_group": "Pnma", "property": "plasma frequency and Fermi velocity", "method": {"name": "r²SCAN", "program": "The DFT code and BoltzTraP2 26.3.1", "known_error": "In our tests on 28 metals, its plasma frequencies missed the measured ones by 13% in the median and were mostly too high, most of all in the magnets Fe and FeSn, at 1.7 and 2.6 times the measured."}, "notes": ["BoltzTraP2 interpolated the bands from 1344 irreducible k-points. The sums over the Fermi surface are at 300 K, without spin–orbit coupling. The plasma frequency is Drude's, unscreened. All electrons are taken to have one mean free path λ, which isn't calculated. Correlations that make electrons heavier are left out.", "The remaining notes are on the crystal's structure and ground state.", "A real form can lie above another if it is made at high pressure or temperature. DFT can also misrank two forms, as r²SCAN puts rutile above anatase, and hcp Co above bcc."], "structure": {"cell": {"a": 6.263, "b": 3.799, "c": 7.246}, "sites": [["Ti", "4c", 0.0212, 0.25, 0.1847], ["Cu", "4c", 0.1526, 0.25, 0.5672], ["Ge", "4c", 0.2632, 0.25, 0.8832]], "relaxed_in": "r²SCAN", "starting_structure": "a calculated one from the Materials Project"}, "values": {"plasma_frequency_eV": 2.52, "rms_fermi_velocity_1e5_m_per_s": 2.44, "resistivity_times_mean_free_path_1e-16_ohm_m2": 19.7, "lowest_plasma_frequency_eV": 2.17, "highest_plasma_frequency_eV": 3.0, "resistivity_times_mean_free_path_along_best_axis_1e-16_ohm_m2": 13.8, "resistivity_times_mean_free_path_along_worst_axis_1e-16_ohm_m2": 25.7}, "ground_state": {"method": "r²SCAN", "program": "dft", "energy_above_hull_meV_per_atom": 22, "magnetic_order": "none"}, "notes_on_the_results": {"notes": ["The plasma frequency is 3.00 eV along a, 2.32 along c and 2.17 along b, with a root mean square of 2.52.", "The resistivity times λ is 13.8 × 10⁻¹⁶ Ω m² along a, 24.6 along c and 25.7 along b, with a harmonic mean of 19.7.", "The remaining notes are on the crystal's structure and ground state.", "The crystal lies 22 meV per atom above another structure of this formula, one built by analogy with a form of HfCuGe, in space group I4/mmm."]}, "run_times": {"this_property": ["r²SCAN single point with band energies, 8 runs (12 atoms, 270 k-points): from 10 s (bands at 90 k-points) to 23 s (bands at 320 k-points) on 16 vCPUs (AMD EPYC), summing to 2.2 min.", "BoltzTraP2, band interpolation and Boltzmann transport, 4 runs (12 atoms): from 4 s (4 bands, 90 irreducible k-points) to 12 s (5 bands, 1,344 irreducible k-points) on 4 vCPUs (AMD EPYC), summing to 25 s.", "Together these used 37 vCPU-minutes."]}}